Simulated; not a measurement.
{"formula": "Te", "space_group": "P3_121", "property": "the gap in a hybrid whose share of exact exchange follows the crystal's screening", "method": {"name": "a dielectric-dependent hybrid, starting from the crystal as relaxed in r²SCAN+rVV10", "program": "dft", "run_in": "DD-r²SCANH", "by_quantity": ["band gap: DD-r²SCANH; without spin–orbit coupling, which may invert its bands"], "in_general": "DD-r²SCANH is r²SCAN with a share 1/ε∞ of exact exchange at every range. Elements beyond Ni bring spin–orbit coupling, except beside some lanthanides. Zero-point motion, narrowing wide gaps by up to 1 eV, is omitted. Allowing for both, over 39 solids (Riemelmoser et al., 2026, Nat. Commun. 17, 8323) its mean error was 0.1 eV for gaps under 4.5 eV and 0.4 above. HSE06 rivals it only below 2 eV. The DFT code gives the permittivity and the levels, and our own scripts find the band edges among them.", "caveats": ["This hybrid has no fitted number, but its authors chose r²SCAN as its base by agreement with measured band gaps, and this crystal may have been among those compared."]}, "caution": "Some of these results are doubtful; see the notes after them.", "structure": {"cell": {"a": 4.466, "c": 5.949}, "sites": [["Te", "3a", 0.2649, 0, "1/3"]], "relaxed_in": "r²SCAN+rVV10", "starting_structure": "a measured one from the Crystallography Open Database"}, "values": {"band_gap_by_DD-r²SCANH_in_eV": null, "excess_of_the_least_direct_gap_over_the_band_gap_by_DD-r²SCANH_in_eV": null, "electronic_permittivity_by_r²SCAN": 32.8}, "notes_on_the_results": {"notes": ["The DFT code calculated the crystal as relaxed in r²SCAN+rVV10, with no atom moved, in the dielectric-dependent hybrid DD-r²SCANH, which here is r²SCAN with 3.0% exact exchange at every range.", "That share is the inverse of the electronic permittivity, which by perturbation theory in r²SCAN is 32.8, the mean of the principal values 27.2, 27.2 and 44.0. One share is a rough description of screening that differs so much by direction.", "Band gap in DD-r²SCANH, without spin–orbit coupling: 0.43 eV, indirect, from a point near k = (0.33, 0.33, 0.47) to H. At their nearest, the two edges' k-points lie 0.03 Å⁻¹ apart. The least direct gap is 0.46 eV, at H. Here k is in the reciprocal axes of the conventional cell.", "The gap with the coupling isn't given. The coupling leaves r²SCAN with a gap of only 0.14 eV, so this calculation can't rule out that it inverts the bands, which this hybrid would misjudge."]}, "run_times": {"this_calculation": ["r²SCAN DFPT permittivity and Born charges with their ground state (3 atoms, 525 k-points, 972-point k-mesh for the density and further k-points of its own for the field's response): 2.1 min on 4 vCPUs (Intel Xeon 6975P-C).", "r²SCAN-based global hybrid single point (3 atoms, 144 k-points): 11 s on 16 vCPUs (AMD EPYC).", "r²SCAN-based global hybrid single point with band energies (3 atoms, 144 k-points, bands at 3 k-points): 16 s on 16 vCPUs (AMD EPYC).", "r²SCAN+SOC single point with band energies (3 atoms, 144 k-points, with a search for the band edges over many further k-points): 16 s on 4 vCPUs (Intel Xeon 6975P-C).", "Together these used 17 vCPU-minutes."]}}